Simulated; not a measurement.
{"material": "amorphous SiO₂/largely crystalline HfO₂ with an oxide layer of 75% Be and 25% Tb", "family": "dipole layers between amorphous silica and largely crystalline hafnia", "design": {"dopant": "Be", "codopant": "Tb", "share": 25}, "added_cations_1e14_per_cm2": {"Be": 5.44, "Tb": 1.81}, "method": "Learned potentials made this structure. NEP89 quenched the two films, and PET-MAD relaxed them, and then, with every mass set to 25 u, melted the middle of the stack at 5000 K, held it at 3200 K for 4.5 ps, cooled it to 1400 K in 9 ps and then to 100 K, and relaxed it. r²SCAN in our DFT code at 500 eV (PAW, Γ point, dipole correction) then relaxed it for up to 12 steps, towards 0.12 eV/Å. Atoms tagged 0 stayed where the potentials put them, and those tagged 2 moved as one body. The undoped stacks' and crystalline oxides' values were calculated beforehand in our DFT code, with the same PAW files. A threshold shift is the vacuum step of a blank, which is the same stack with a layer of HfO₂, less this stack's. The learned potential is poor for open 4f shells, so it melted Y in place of Tb, and only the DFT relaxation tells the two apart. There Tb is trivalent, with its 4f electrons held in the core, so their levels are left out of the gap.", "check_against_measurements": "This method missed its check: for six elements, differences between mean shifts were 0.32 V off, where 0.25 was allowed and predicting no change gives 0.44. That supports a large change's direction, and not its size. The other quantities are unchecked. No measured shift was compared for Be. No measured shift was compared for Tb.", "limits": "There is no silicon channel, gate metal or fixed charge, and the layer was put at the interface by hand. The potentials have no explicit long-range electrostatics. PET-MAD's energies favour large dipoles more than r²SCAN's do, so it probably exaggerates differences between layers. The slab's free faces can set its gap. The melt's height is fixed by an assumed volume for each oxide, which the added thickness mostly repeats.", "note": "This is one small glass. Its step scatters from glass to glass by 0.6 to 1.2 V, depending on the layer, so only the mean of many is a prediction. A state's shares are as our DFT code divides it among the atoms, and another division would give other shares.", "caution": "Some of these results are doubtful; see the notes after them.", "zero_of_the_shifts": "The blank only adds HfO₂ to HfO₂, which should shift nothing, yet its vacuum step lies 0.26 ± 0.05 V from that of the stack with no layer, for an unknown cause. So the zero of these shifts is unsure by about that much, and those from the blank were mostly more negative than the measured ones. This layer's mean shift is negative from the blank and positive from the stack with no layer, so the calculation doesn't show which way it moves a threshold.", "threshold_shift_of_all_cells_V": {"mean": -0.131, "standard_error": 0.073, "cells": 128, "mean_from_the_stack_with_no_layer": 0.133}, "r2SCAN": {"vacuum_step_hafnia_less_silica_eV": -1.34, "slab_gap_eV": 4.092, "highest_filled_state_shares": {"Si": 0.0, "O": 0.94, "Hf": 0.04, "Tb": 0.01, "Be": 0.01}, "lowest_empty_state_shares": {"Si": 0.0, "O": 0.4, "Hf": 0.6, "Tb": 0.0, "Be": 0.0}, "threshold_shift_V": -0.133, "largest_force_left_eV_per_angstrom": 0.132, "dopants": {"Be": {"effective_coordination_number": 3.04, "oxygen_bond_angstrom": 1.583, "share_of_its_oxygens_on_Si": 0.57, "share_of_its_oxygens_on_Hf": 0.5}, "Tb": {"effective_coordination_number": 4.34, "oxygen_bond_angstrom": 2.247, "share_of_its_oxygens_on_Si": 0.5, "share_of_its_oxygens_on_Hf": 0.6}}, "Si_O_Si_bridges": 41, "oxygens_on_one_Si": 14, "O_O_bonds": 0}, "structure_from_the_learned_potentials": {"cell_angstrom": [10.5, 10.5, 28.0], "elements": "Si Si O O O O O Si O O Si O O O Si O O O Si O O Si Si O O O O Si O O O O Si O Si O Si O Si O O O O O Si O Si Si Si O O Si Si O O O O O O Si O O O O O Si O Si Si O Si O O O O Hf O Hf Hf Hf O O O O O O Hf Hf Hf O O O Hf Hf Hf O O O O O Hf O O O O Hf Hf O O Hf O Hf O O O Hf Hf O O O Hf Hf O O Hf O Hf Hf O Hf O Hf O O O O O O O O O O O O Tb Be O O Be O O O Be O O Be Be Tb Be O O", "tags": "00011101010000001100100100011011000111101101111110000000010110110001011022212212211211211212211211212222111122221212121212111122212211111111222211111111111111111", "positions_angstrom": [[7.484, 8.54, 6.259], [7.099, 0.85, 6.247], [1.597, 6.34, 5.916], [5.546, 0.151, 11.892], [6.563, 8.474, 13.127], [8.304, 9.984, 11.753], [4.735, 9.194, 8.925], [1.448, 7.911, 11.178], [6.748, 2.186, 5.381], [0.148, 0.455, 11.077], [2.865, 2.581, 6.384], [6.34, 3.605, 7.492], [8.898, 7.745, 6.306], [1.711, 3.65, 5.947], [1.023, 4.974, 6.558], [5.766, 0.5, 7.147], [1.339, 3.116, 14.672], [8.076, 4.523, 11.969], [5.43, 6.338, 6.022], [4.28, 2.982, 5.744], [6.796, 2.391, 11.085], [6.027, 9.98, 8.398], [9.657, 0.68, 8.078], [9.883, 2.759, 11.44], [5.428, 6.012, 7.638], [2.886, 7.628, 7.873], [1.308, 4.886, 8.16], [5.95, 4.765, 15.674], [1.558, 6.481, 10.369], [9.919, 5.189, 6.366], [6.646, 0.309, 9.612], [0.314, 4.765, 12.688], [6.574, 5.019, 8.274], [10.076, 2.051, 8.872], [5.82, 3.424, 5.951], [1.807, 2.28, 10.287], [5.792, 1.193, 10.65], [5.51, 3.326, 14.861], [1.538, 4.46, 13.724], [6.456, 7.503, 5.593], [4.381, 1.685, 10.072], [9.962, 5.031, 10.152], [7.07, 8.876, 7.807], [4.66, 5.059, 16.611], [6.664, 4.001, 11.306], [6.483, 4.773, 9.877], [9.669, 4.36, 11.594], [6.519, 1.994, 15.214], [9.586, 9.769, 10.733], [3.097, 2.569, 7.983], [2.08, 8.963, 5.787], [1.762, 10.338, 6.618], [2.645, 7.499, 6.269], [8.332, 1.097, 7.267], [2.472, 10.2, 8.061], [7.482, 9.965, 5.447], [10.321, 6.966, 8.317], [2.504, 8.817, 10.281], [4.007, 6.961, 5.579], [0.578, 5.85, 9.272], [6.248, 0.919, 14.086], [2.395, 1.121, 5.863], [9.301, 10.008, 9.148], [3.542, 4.159, 10.226], [0.201, 0.15, 6.947], [9.241, 6.435, 7.196], [7.943, 5.784, 7.887], [0.261, 1.908, 10.372], [3.154, 8.936, 8.795], [10.378, 8.392, 10.951], [3.204, 2.735, 9.59], [5.884, 4.93, 5.295], [5.738, 4.325, 20.689], [5.74, 7.825, 20.682], [8.265, 0.832, 20.883], [0.177, 7.726, 18.498], [8.262, 7.83, 20.88], [4.481, 0.825, 22.266], [5.566, 1.096, 18.581], [9.731, 4.328, 22.278], [3.011, 7.822, 20.873], [6.815, 9.635, 18.893], [4.162, 7.823, 17.281], [0.491, 0.838, 20.685], [2.036, 4.144, 17.219], [1.7, 6.049, 19.053], [4.483, 4.323, 22.272], [8.472, 2.754, 17.237], [2.813, 9.381, 17.196], [5.771, 2.577, 22.646], [0.354, 0.396, 14.17], [0.487, 4.325, 20.695], [9.731, 7.828, 22.267], [7.474, 7.739, 14.657], [0.341, 4.366, 18.605], [3.332, 2.571, 22.701], [4.297, 10.289, 18.054], [4.293, 2.706, 18.307], [0.523, 9.58, 22.629], [6.485, 5.915, 14.768], [1.9, 9.576, 21.162], [0.489, 7.824, 20.684], [3.015, 0.828, 20.876], [3.332, 9.573, 22.687], [10.056, 3.897, 16.685], [0.296, 0.847, 18.579], [5.642, 4.418, 18.581], [6.465, 1.432, 16.744], [8.582, 6.083, 22.7], [9.735, 0.829, 22.27], [5.742, 0.835, 20.687], [1.895, 2.575, 21.175], [2.545, 9.668, 15.255], [5.771, 9.576, 22.634], [6.944, 4.203, 16.863], [7.147, 6.078, 21.171], [2.001, 1.068, 14.858], [8.263, 4.328, 20.892], [4.342, 5.948, 18.966], [3.333, 6.078, 22.698], [5.814, 7.732, 18.477], [7.15, 9.58, 21.17], [6.955, 2.7, 18.998], [9.248, 7.335, 14.084], [8.348, 9.504, 17.226], [6.955, 7.979, 16.835], [4.48, 7.823, 22.261], [1.895, 6.072, 21.174], [8.584, 9.579, 22.698], [3.031, 6.053, 17.486], [0.522, 6.08, 22.646], [7.147, 2.579, 21.177], [9.793, 8.244, 16.73], [9.662, 2.652, 18.885], [9.296, 0.893, 17.105], [3.037, 4.264, 13.048], [6.852, 6.067, 19.019], [9.638, 9.566, 18.875], [1.648, 9.602, 18.875], [1.684, 7.56, 16.977], [8.583, 2.578, 22.705], [5.771, 6.077, 22.638], [0.523, 2.575, 22.648], [3.012, 4.324, 20.889], [0.704, 7.753, 14.706], [0.972, 4.105, 15.959], [8.086, 2.408, 15.077], [1.705, 7.802, 12.74], [4.313, 3.229, 13.561], [1.899, 1.186, 16.943], [3.773, 1.687, 13.658], [9.723, 5.999, 18.588], [6.779, 9.552, 12.149], [1.678, 2.494, 19.098], [1.412, 5.526, 14.966], [4.994, 0.778, 13.247], [2.677, 2.654, 17.903], [8.811, 0.623, 13.784], [3.856, 4.405, 11.662], [8.118, 9.716, 15.2], [5.304, 4.101, 12.242]]}, "structure_after_r2SCAN": {"cell_angstrom": [10.5, 10.5, 28.0], "elements": "Si Si O O O O O Si O O Si O O O Si O O O Si O O Si Si O O O O Si O O O O Si O Si O Si O Si O O O O O Si O Si Si Si O O Si Si O O O O O O Si O O O O O Si O Si Si O Si O O O O Hf O Hf Hf Hf O O O O O O Hf Hf Hf O O O Hf Hf Hf O O O O O Hf O O O O Hf Hf O O Hf O Hf O O O Hf Hf O O O Hf Hf O O Hf O Hf Hf O Hf O Hf O O O O O O O O O O O O Tb Be O O Be O O O Be O O Be Be Tb Be O O", "tags": "00011101010000001100100100011011000111101101111110000000010110110001011022212212211211211212211211212222111122221212121212111122212211111111222211111111111111111", "positions_angstrom": [[7.484, 8.54, 6.259], [7.099, 0.85, 6.247], [1.597, 6.34, 5.916], [5.707, 0.395, 11.957], [6.757, 8.864, 13.253], [8.459, 10.193, 11.726], [4.735, 9.194, 8.925], [1.52, 7.94, 11.137], [6.748, 2.186, 5.381], [0.278, 0.506, 11.01], [2.865, 2.581, 6.384], [6.34, 3.605, 7.492], [8.898, 7.745, 6.306], [1.711, 3.65, 5.947], [1.023, 4.974, 6.558], [5.766, 0.5, 7.147], [1.774, 3.505, 14.595], [8.206, 4.574, 11.963], [5.43, 6.338, 6.022], [4.28, 2.982, 5.744], [6.894, 2.516, 10.932], [6.027, 9.98, 8.398], [9.657, 0.68, 8.078], [10.003, 2.788, 11.497], [5.428, 6.012, 7.638], [2.886, 7.628, 7.873], [1.308, 4.886, 8.16], [6.573, 5.255, 15.47], [1.59, 6.511, 10.332], [9.919, 5.189, 6.366], [6.647, 0.326, 9.602], [0.445, 4.894, 12.641], [6.574, 5.019, 8.274], [10.076, 2.051, 8.872], [5.82, 3.424, 5.951], [1.858, 2.447, 10.283], [5.861, 1.302, 10.615], [6.094, 3.817, 14.737], [1.79, 4.814, 13.569], [6.456, 7.503, 5.593], [4.425, 1.761, 10.073], [10.026, 5.004, 10.127], [7.07, 8.876, 7.807], [5.34, 5.708, 16.417], [6.816, 4.103, 11.248], [6.567, 4.899, 9.869], [9.794, 4.414, 11.606], [7.127, 2.505, 15.018], [9.685, 9.821, 10.715], [3.097, 2.569, 7.983], [2.08, 8.963, 5.787], [1.762, 10.338, 6.618], [2.645, 7.499, 6.269], [8.332, 1.097, 7.267], [2.472, 10.2, 8.061], [7.482, 9.965, 5.447], [10.321, 6.966, 8.317], [2.526, 8.871, 10.261], [4.007, 6.961, 5.579], [0.602, 5.867, 9.254], [6.732, 1.409, 13.94], [2.395, 1.121, 5.863], [9.346, 9.998, 9.139], [3.69, 4.264, 10.074], [0.201, 0.15, 6.947], [9.241, 6.435, 7.196], [7.943, 5.784, 7.887], [0.34, 1.976, 10.336], [3.154, 8.936, 8.795], [10.455, 8.441, 10.967], [3.275, 2.817, 9.562], [5.884, 4.93, 5.295], [6.49, 4.948, 20.495], [6.493, 8.448, 20.489], [9.018, 1.455, 20.69], [0.898, 8.347, 18.326], [9.015, 8.453, 20.686], [5.234, 1.448, 22.073], [6.25, 1.711, 18.396], [10.484, 4.951, 22.084], [3.764, 8.445, 20.68], [7.432, 10.272, 18.666], [4.829, 8.532, 17.213], [1.243, 1.461, 20.491], [2.745, 4.796, 17.031], [2.444, 6.676, 18.864], [5.235, 4.946, 22.078], [9.129, 3.31, 17.054], [3.442, 10.045, 16.957], [6.524, 3.2, 22.452], [0.882, 0.558, 13.924], [1.24, 4.948, 20.502], [10.484, 8.451, 22.073], [7.962, 8.218, 14.588], [1.012, 4.97, 18.428], [4.084, 3.194, 22.507], [4.838, 11.176, 17.7], [5.04, 3.458, 18.204], [1.276, 10.203, 22.436], [7.14, 6.341, 14.512], [2.652, 10.199, 20.968], [1.242, 8.447, 20.491], [3.768, 1.451, 20.682], [4.085, 10.196, 22.494], [10.693, 4.499, 16.55], [0.935, 1.397, 18.384], [6.424, 5.063, 18.396], [7.131, 2.016, 16.577], [9.334, 6.706, 22.506], [10.487, 1.452, 22.076], [6.495, 1.458, 20.493], [2.648, 3.198, 20.981], [3.415, 10.26, 14.977], [6.523, 10.199, 22.44], [7.617, 4.767, 16.648], [7.9, 6.701, 20.978], [2.416, 1.443, 14.654], [9.015, 4.952, 20.698], [5.104, 6.592, 18.78], [4.085, 6.701, 22.504], [6.495, 8.311, 18.342], [7.902, 10.203, 20.976], [7.682, 3.312, 18.799], [9.703, 7.86, 13.907], [8.981, 10.066, 17.034], [7.607, 8.484, 16.697], [5.233, 8.446, 22.068], [2.648, 6.696, 20.98], [9.337, 10.202, 22.504], [3.76, 6.744, 17.32], [1.274, 6.703, 22.452], [7.9, 3.202, 20.983], [10.41, 8.779, 16.579], [10.367, 3.234, 18.699], [9.868, 1.455, 16.956], [3.238, 4.643, 12.824], [7.618, 6.684, 18.847], [10.309, 10.147, 18.692], [2.36, 10.148, 18.747], [2.355, 8.167, 16.739], [9.336, 3.201, 22.512], [6.524, 6.7, 22.445], [1.276, 3.198, 22.455], [3.764, 4.947, 20.695], [1.145, 8.222, 14.597], [1.581, 4.649, 15.81], [8.698, 2.873, 14.822], [1.972, 7.858, 12.635], [4.64, 3.644, 13.378], [2.142, 1.33, 16.667], [4.193, 2.155, 13.588], [10.452, 6.619, 18.466], [6.964, 9.879, 12.234], [2.433, 3.113, 18.864], [1.746, 5.926, 14.758], [5.37, 1.166, 13.295], [3.516, 3.642, 17.934], [9.34, 1.049, 13.499], [4.025, 4.64, 11.473], [8.669, 10.237, 15.042], [5.465, 4.311, 12.14]]}, "notes_on_the_results": {"known_limit": "Where our DFT code holds a lanthanide's 4f shell in the core, it uses pslibrary's PAW files with an added f projector. That projector was set by agreement with VASP, so a repeat in VASP isn't wholly independent. "}, "run_times": ["melt and quench of 2 cells with the learned potential PET-MAD, 64 runs (161 atoms): 2,638 to 6,477 s each on 4 vCPUs (AMD EPYC, Intel Xeon).", "r²SCAN relaxation in our DFT code, 128 runs (161 atoms): 132 to 972 s each on 16 vCPUs (AMD EPYC, Intel Xeon).", "HSE06 single point in our DFT code, 4 runs (161 atoms): 801 to 875 s each on 16 vCPUs (AMD EPYC, Intel Xeon)."]}